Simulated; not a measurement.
{"series": "Ions by the loss of H from GeHFₙCl, in the gas", "what_changes": "the number of F ligands, n", "about": "These values are gathered from the members' own records, and the series may have further members that aren't given here. A pair of members is compared in the methods that have both. The methods disagree on it if two put it in opposite orders, each by more than any stated margin, and it's otherwise too close to tell if one is within that margin. Signs are counted likewise. A percentage is null where the mean size is within the margin. Agreement between methods doesn't show that they're right.", "quantities": [{"quantity": "the threshold at 0 K of dissociative attachment, with the electron on what is lost, in eV", "methods_and_checks": ["A threshold is the least energy that an electron has to bring for the parts at rest, with no barrier or resonance calculated, and a negative one means that the step gives out energy. Single points in PySCF, in a triple-zeta basis with diffuse functions (quadruple zeta for CCSD(T)), on ωB97X-D3(BJ) structures, with a shared spin–orbit shift and, unless the value is vertical, zero-point energy. A member may never have been made. Each ion has the lowest form that any start reached. Other isomers weren't searched for, and may lie lower. Thresholds of attachment aren't checked against measurements."], "members": [{"member": "e⁻ + GeHCl → GeCl + H⁻", "ωB97M-V": 2.01, "PBE0-D3(BJ)": 2.09, "r²SCAN-D4": 2.04, "B2GP-PLYP-D3(BJ)": 2.19, "CCSD(T)": 2.08}, {"member": "e⁻ + GeHFCl → GeFCl + H⁻", "ωB97M-V": 0.33, "PBE0-D3(BJ)": 0.59, "r²SCAN-D4": 0.61, "B2GP-PLYP-D3(BJ)": 0.6, "CCSD(T)": 0.44}, {"member": "e⁻ + GeHF2Cl → GeF2Cl + H⁻", "ωB97M-V": 2.7, "PBE0-D3(BJ)": 2.77, "r²SCAN-D4": 2.67, "B2GP-PLYP-D3(BJ)": 2.95, "CCSD(T)": 2.88}], "agreement": {"margin": 0.05, "all methods": {"on_each_member's_sign": {"agree": 3, "disagree": 0}, "on_each_pair's_order": {"agree": 3, "disagree": 0}}, "PBE0-D3(BJ) against ωB97M-V": {"on_each_member's_sign": {"agree": 3, "disagree": 0}, "on_each_pair's_order": {"agree": 3, "disagree": 0}, "mean_difference": 0.137, "mean_absolute_difference_as_percent_of_the_mean_size": 8.1, "mean_absolute_difference_in_changes_between_members_as_percent_of_their_mean_size": 8.0}, "r²SCAN-D4 against ωB97M-V": {"on_each_member's_sign": {"agree": 3, "disagree": 0}, "on_each_pair's_order": {"agree": 3, "disagree": 0}, "mean_difference": 0.0933, "mean_absolute_difference_as_percent_of_the_mean_size": 6.7, "mean_absolute_difference_in_changes_between_members_as_percent_of_their_mean_size": 13.1}, "B2GP-PLYP-D3(BJ) against ωB97M-V": {"on_each_member's_sign": {"agree": 3, "disagree": 0}, "on_each_pair's_order": {"agree": 3, "disagree": 0}, "mean_difference": 0.233, "mean_absolute_difference_as_percent_of_the_mean_size": 13.9, "mean_absolute_difference_in_changes_between_members_as_percent_of_their_mean_size": 3.8}, "CCSD(T) against ωB97M-V": {"on_each_member's_sign": {"agree": 3, "disagree": 0}, "on_each_pair's_order": {"agree": 3, "disagree": 0}, "mean_difference": 0.12, "mean_absolute_difference_as_percent_of_the_mean_size": 7.1, "mean_absolute_difference_in_changes_between_members_as_percent_of_their_mean_size": 4.6}}}, {"quantity": "the threshold at 0 K of dissociative ionisation, in eV", "methods_and_checks": ["A threshold is the least energy that an electron has to bring for the parts at rest, with no barrier or resonance calculated, and a negative one means that the step gives out energy. Single points in PySCF, in a triple-zeta basis with diffuse functions (quadruple zeta for CCSD(T)), on ωB97X-D3(BJ) structures, with a shared spin–orbit shift and, unless the value is vertical, zero-point energy. A member may never have been made. Each ion has the lowest form that any start reached. Other isomers weren't searched for, and may lie lower. The check that follows covers only the members that are marked as within it. On 16 measured thresholds of dissociative ionisation (of halomethanes, three hydrides and three carbonyls), ωB97M-V is off by a mean of 0.25 eV (2.1%), which passes the limit of 3% that was set beforehand, as do its trends."], "members": [{"member": "e⁻ + GeHCl → GeCl⁺ + H + 2 e⁻", "ωB97M-V": 10.08, "PBE0-D3(BJ)": 10.1, "r²SCAN-D4": 10.19, "B2GP-PLYP-D3(BJ)": 10.04, "CCSD(T)": 10.17}, {"member": "e⁻ + GeHFCl → GeFCl⁺ + H + 2 e⁻", "ωB97M-V": 11.81, "PBE0-D3(BJ)": 11.79, "r²SCAN-D4": 11.87, "B2GP-PLYP-D3(BJ)": 11.79, "CCSD(T)": 11.92}, {"member": "e⁻ + GeHF2Cl → GeF2Cl⁺ + H + 2 e⁻", "ωB97M-V": 12.87, "PBE0-D3(BJ)": 12.81, "r²SCAN-D4": 12.86, "B2GP-PLYP-D3(BJ)": 12.84, "CCSD(T)": 12.94}], "agreement": {"margin": 0.05, "all methods": {"on_each_member's_sign": {"agree": 3, "disagree": 0}, "on_each_pair's_order": {"agree": 3, "disagree": 0}}, "PBE0-D3(BJ) against ωB97M-V": {"on_each_member's_sign": {"agree": 3, "disagree": 0}, "on_each_pair's_order": {"agree": 3, "disagree": 0}, "mean_difference": -0.02, "mean_absolute_difference_as_percent_of_the_mean_size": 0.3, "mean_absolute_difference_in_changes_between_members_as_percent_of_their_mean_size": 2.9}, "r²SCAN-D4 against ωB97M-V": {"on_each_member's_sign": {"agree": 3, "disagree": 0}, "on_each_pair's_order": {"agree": 3, "disagree": 0}, "mean_difference": 0.0533, "mean_absolute_difference_as_percent_of_the_mean_size": 0.5, "mean_absolute_difference_in_changes_between_members_as_percent_of_their_mean_size": 4.3}, "B2GP-PLYP-D3(BJ) against ωB97M-V": {"on_each_member's_sign": {"agree": 3, "disagree": 0}, "on_each_pair's_order": {"agree": 3, "disagree": 0}, "mean_difference": -0.03, "mean_absolute_difference_as_percent_of_the_mean_size": 0.3, "mean_absolute_difference_in_changes_between_members_as_percent_of_their_mean_size": 0.7}, "CCSD(T) against ωB97M-V": {"on_each_member's_sign": {"agree": 3, "disagree": 0}, "on_each_pair's_order": {"agree": 3, "disagree": 0}, "mean_difference": 0.09, "mean_absolute_difference_as_percent_of_the_mean_size": 0.8, "mean_absolute_difference_in_changes_between_members_as_percent_of_their_mean_size": 1.4}}}, {"quantity": "the threshold at 0 K of dissociative attachment, with the electron on what remains, in eV", "methods_and_checks": ["A threshold is the least energy that an electron has to bring for the parts at rest, with no barrier or resonance calculated, and a negative one means that the step gives out energy. Single points in PySCF, in a triple-zeta basis with diffuse functions (quadruple zeta for CCSD(T)), on ωB97X-D3(BJ) structures, with a shared spin–orbit shift and, unless the value is vertical, zero-point energy. A member may never have been made. Each ion has the lowest form that any start reached. Other isomers weren't searched for, and may lie lower. Thresholds of attachment aren't checked against measurements."], "members": [{"member": "e⁻ + GeHCl → GeCl⁻ + H", "ωB97M-V": 1.55, "PBE0-D3(BJ)": 1.35, "r²SCAN-D4": 1.32, "B2GP-PLYP-D3(BJ)": 1.46, "CCSD(T)": 1.5}, {"member": "e⁻ + GeHFCl → GeFCl⁻ + H", "ωB97M-V": 0.0, "PBE0-D3(BJ)": 0.0, "r²SCAN-D4": 0.07, "B2GP-PLYP-D3(BJ)": 0.01, "CCSD(T)": 0.06}, {"member": "e⁻ + GeHF2Cl → GeF2Cl⁻ + H", "ωB97M-V": -0.39, "PBE0-D3(BJ)": -0.35, "r²SCAN-D4": -0.32, "B2GP-PLYP-D3(BJ)": -0.32, "CCSD(T)": -0.21}], "agreement": {"margin": 0.05, "all methods": {"on_each_member's_sign": {"agree": 2, "disagree": 0, "too_close_to_tell": 1}, "on_each_pair's_order": {"agree": 3, "disagree": 0}}, "PBE0-D3(BJ) against ωB97M-V": {"on_each_member's_sign": {"agree": 2, "disagree": 0, "too_close_to_tell": 1}, "on_each_pair's_order": {"agree": 3, "disagree": 0}, "mean_difference": -0.0533, "mean_absolute_difference_as_percent_of_the_mean_size": 12.4, "mean_absolute_difference_in_changes_between_members_as_percent_of_their_mean_size": 12.4}, "r²SCAN-D4 against ωB97M-V": {"on_each_member's_sign": {"agree": 2, "disagree": 0, "too_close_to_tell": 1}, "on_each_pair's_order": {"agree": 3, "disagree": 0}, "mean_difference": -0.03, "mean_absolute_difference_as_percent_of_the_mean_size": 19.1, "mean_absolute_difference_in_changes_between_members_as_percent_of_their_mean_size": 15.5}, "B2GP-PLYP-D3(BJ) against ωB97M-V": {"on_each_member's_sign": {"agree": 2, "disagree": 0, "too_close_to_tell": 1}, "on_each_pair's_order": {"agree": 3, "disagree": 0}, "mean_difference": -0.00333, "mean_absolute_difference_as_percent_of_the_mean_size": 8.8, "mean_absolute_difference_in_changes_between_members_as_percent_of_their_mean_size": 8.2}, "CCSD(T) against ωB97M-V": {"on_each_member's_sign": {"agree": 2, "disagree": 0, "too_close_to_tell": 1}, "on_each_pair's_order": {"agree": 3, "disagree": 0}, "mean_difference": 0.0633, "mean_absolute_difference_as_percent_of_the_mean_size": 14.9, "mean_absolute_difference_in_changes_between_members_as_percent_of_their_mean_size": 11.9}}}]}